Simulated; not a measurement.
{"series": "Grain boundaries in Rh (fcc): symmetric tilt about [001]", "what_changes": "the tilt angle, which is 0° on (100)", "about": "These values are gathered from the members' own records, and the series may have further members that aren't given here. A pair of members is compared in the methods that have both. The methods disagree on it if two put it in opposite orders, each by more than any stated margin, and it's otherwise too close to tell if one is within that margin. Signs are counted likewise. A percentage is null where the mean size is within the margin. Agreement between methods doesn't show that they're right.", "quantities": [{"quantity": "the boundary's energy, in J/m²", "methods_and_checks": ["DFT at 0 K in the DFT code, on the lowest form that a search with potentials found, but for any that was set aside. r²SCAN relaxed it, and PBEsol and RPBE are single points, scaled to their own bulk volumes. The parted faces keep the boundary's repeat, with no larger reconstruction, and may keep part of the boundary. This sort missed its lab check, of clean boundaries in metals. The median of three of our higher-energy boundaries stood for a polycrystal. The energies were measured hot, and ours are at 0 K. Works of separation are unchecked."], "members": [{"member": "12.7°, Σ41 (910)[001] symmetric tilt boundary", "r²SCAN": 1.467, "PBEsol": 1.605, "RPBE": 1.316}, {"member": "14.2°, Σ65 (810)[001] symmetric tilt boundary", "r²SCAN": 1.513, "PBEsol": 1.657, "RPBE": 1.356}, {"member": "16.3°, Σ25 (710)[001] symmetric tilt boundary", "r²SCAN": 1.54, "PBEsol": 1.689, "RPBE": 1.382}, {"member": "18.9°, Σ37 (610)[001] symmetric tilt boundary", "r²SCAN": 1.553, "PBEsol": 1.714, "RPBE": 1.397}, {"member": "22.6°, Σ13 (510)[001] symmetric tilt boundary", "r²SCAN": 1.587, "PBEsol": 1.761, "RPBE": 1.43}, {"member": "25.1°, Σ85 (920)[001] symmetric tilt boundary", "r²SCAN": 1.651, "PBEsol": 1.825, "RPBE": 1.486}, {"member": "28.1°, Σ17 (410)[001] symmetric tilt boundary", "r²SCAN": 1.667, "PBEsol": 1.831, "RPBE": 1.492}, {"member": "31.9°, Σ53 (720)[001] symmetric tilt boundary", "r²SCAN": 1.68, "PBEsol": 1.851, "RPBE": 1.507}, {"member": "36.9°, Σ5 (310)[001] symmetric tilt boundary", "r²SCAN": 1.458, "PBEsol": 1.631, "RPBE": 1.317}, {"member": "41.1°, Σ73 (830)[001] symmetric tilt boundary", "r²SCAN": 1.603, "PBEsol": 1.784, "RPBE": 1.446}, {"member": "43.6°, Σ29 (520)[001] symmetric tilt boundary", "r²SCAN": 1.619, "PBEsol": 1.805, "RPBE": 1.461}, {"member": "46.4°, Σ29 (730)[001] symmetric tilt boundary", "r²SCAN": 1.622, "PBEsol": 1.806, "RPBE": 1.462}, {"member": "53.1°, Σ5 (210)[001] symmetric tilt boundary", "r²SCAN": 1.457, "PBEsol": 1.627, "RPBE": 1.318}, {"member": "59.5°, Σ65 (740)[001] symmetric tilt boundary", "r²SCAN": 1.596, "PBEsol": 1.762, "RPBE": 1.434}, {"member": "61.9°, Σ17 (530)[001] symmetric tilt boundary", "r²SCAN": 1.605, "PBEsol": 1.754, "RPBE": 1.434}, {"member": "64.0°, Σ89 (850)[001] symmetric tilt boundary", "r²SCAN": 1.616, "PBEsol": 1.766, "RPBE": 1.443}, {"member": "67.4°, Σ13 (320)[001] symmetric tilt boundary", "r²SCAN": 1.545, "PBEsol": 1.682, "RPBE": 1.38}, {"member": "71.1°, Σ37 (750)[001] symmetric tilt boundary", "r²SCAN": 1.502, "PBEsol": 1.638, "RPBE": 1.344}, {"member": "73.7°, Σ25 (430)[001] symmetric tilt boundary", "r²SCAN": 1.427, "PBEsol": 1.545, "RPBE": 1.274}, {"member": "79.6°, Σ61 (650)[001] symmetric tilt boundary", "note": "Few or none of the search's random starts led straight to this form, so a lower one may well exist. The grains are distorted even in their middles (an atom's neighbours lie up to 0.19 Å from their places), so the two boundaries interact. ", "r²SCAN": 1.099, "PBEsol": 1.184, "RPBE": 0.978}, {"member": "81.2°, Σ85 (760)[001] symmetric tilt boundary", "note": "Few or none of the search's random starts led straight to this form, so a lower one may well exist. The grains are distorted even in their middles (an atom's neighbours lie up to 0.15 Å from their places), so the two boundaries interact. ", "r²SCAN": 1.078, "PBEsol": 1.16, "RPBE": 0.962}], "agreement": {"margin": 0.02, "all methods": {"on_each_member's_sign": {"agree": 21, "disagree": 0}, "on_each_pair's_order": {"agree": 179, "disagree": 0, "too_close_to_tell": 31}}, "PBEsol against r²SCAN": {"on_each_member's_sign": {"agree": 21, "disagree": 0}, "on_each_pair's_order": {"agree": 180, "disagree": 0, "too_close_to_tell": 30}, "mean_difference": 0.152, "mean_absolute_difference_as_percent_of_the_mean_size": 10.0, "mean_absolute_difference_in_changes_between_members_as_percent_of_their_mean_size": 20.0}, "RPBE against r²SCAN": {"on_each_member's_sign": {"agree": 21, "disagree": 0}, "on_each_pair's_order": {"agree": 183, "disagree": 0, "too_close_to_tell": 27}, "mean_difference": -0.156, "mean_absolute_difference_as_percent_of_the_mean_size": 10.2, "mean_absolute_difference_in_changes_between_members_as_percent_of_their_mean_size": 10.3}}}, {"quantity": "the work of separation, in J/m²", "methods_and_checks": ["DFT at 0 K in the DFT code, on the lowest form that a search with potentials found, but for any that was set aside. r²SCAN relaxed it, and PBEsol and RPBE are single points, scaled to their own bulk volumes. The parted faces keep the boundary's repeat, with no larger reconstruction, and may keep part of the boundary. This sort missed its lab check, of clean boundaries in metals. The median of three of our higher-energy boundaries stood for a polycrystal. The energies were measured hot, and ours are at 0 K. Works of separation are unchecked."], "members": [{"member": "12.7°, Σ41 (910)[001] symmetric tilt boundary", "r²SCAN": 4.0, "PBEsol": 4.28, "RPBE": 3.12}, {"member": "14.2°, Σ65 (810)[001] symmetric tilt boundary", "r²SCAN": 3.96, "PBEsol": 4.23, "RPBE": 3.08}, {"member": "16.3°, Σ25 (710)[001] symmetric tilt boundary", "r²SCAN": 3.97, "PBEsol": 4.25, "RPBE": 3.09}, {"member": "18.9°, Σ37 (610)[001] symmetric tilt boundary", "r²SCAN": 3.96, "PBEsol": 4.23, "RPBE": 3.08}, {"member": "22.6°, Σ13 (510)[001] symmetric tilt boundary", "r²SCAN": 3.97, "PBEsol": 4.23, "RPBE": 3.08}, {"member": "25.1°, Σ85 (920)[001] symmetric tilt boundary", "r²SCAN": 3.91, "PBEsol": 4.18, "RPBE": 3.04}, {"member": "28.1°, Σ17 (410)[001] symmetric tilt boundary", "r²SCAN": 3.92, "PBEsol": 4.2, "RPBE": 3.05}, {"member": "31.9°, Σ53 (720)[001] symmetric tilt boundary", "r²SCAN": 3.91, "PBEsol": 4.2, "RPBE": 3.05}, {"member": "36.9°, Σ5 (310)[001] symmetric tilt boundary", "r²SCAN": 4.14, "PBEsol": 4.44, "RPBE": 3.25}, {"member": "41.1°, Σ73 (830)[001] symmetric tilt boundary", "r²SCAN": 4.0, "PBEsol": 4.3, "RPBE": 3.12}, {"member": "43.6°, Σ29 (520)[001] symmetric tilt boundary", "r²SCAN": 3.98, "PBEsol": 4.28, "RPBE": 3.11}, {"member": "46.4°, Σ29 (730)[001] symmetric tilt boundary", "r²SCAN": 3.98, "PBEsol": 4.29, "RPBE": 3.11}, {"member": "53.1°, Σ5 (210)[001] symmetric tilt boundary", "r²SCAN": 4.15, "PBEsol": 4.48, "RPBE": 3.26}, {"member": "59.5°, Σ65 (740)[001] symmetric tilt boundary", "r²SCAN": 3.95, "PBEsol": 4.3, "RPBE": 3.1}, {"member": "61.9°, Σ17 (530)[001] symmetric tilt boundary", "r²SCAN": 3.95, "PBEsol": 4.29, "RPBE": 3.1}, {"member": "64.0°, Σ89 (850)[001] symmetric tilt boundary", "r²SCAN": 3.91, "PBEsol": 4.28, "RPBE": 3.08}, {"member": "67.4°, Σ13 (320)[001] symmetric tilt boundary", "r²SCAN": 3.97, "PBEsol": 4.34, "RPBE": 3.13}, {"member": "71.1°, Σ37 (750)[001] symmetric tilt boundary", "r²SCAN": 3.96, "PBEsol": 4.36, "RPBE": 3.14}, {"member": "73.7°, Σ25 (430)[001] symmetric tilt boundary", "r²SCAN": 4.06, "PBEsol": 4.47, "RPBE": 3.23}, {"member": "79.6°, Σ61 (650)[001] symmetric tilt boundary", "note": "Few or none of the search's random starts led straight to this form, so a lower one may well exist. The grains are distorted even in their middles (an atom's neighbours lie up to 0.19 Å from their places), so the two boundaries interact. ", "r²SCAN": 4.36, "PBEsol": 4.82, "RPBE": 3.52}, {"member": "81.2°, Σ85 (760)[001] symmetric tilt boundary", "note": "Few or none of the search's random starts led straight to this form, so a lower one may well exist. The grains are distorted even in their middles (an atom's neighbours lie up to 0.15 Å from their places), so the two boundaries interact. ", "r²SCAN": 4.38, "PBEsol": 4.84, "RPBE": 3.53}], "agreement": {"margin": 0.04, "all methods": {"on_each_member's_sign": {"agree": 21, "disagree": 0}, "on_each_pair's_order": {"agree": 106, "disagree": 3, "too_close_to_tell": 101}}, "PBEsol against r²SCAN": {"on_each_member's_sign": {"agree": 21, "disagree": 0}, "on_each_pair's_order": {"agree": 111, "disagree": 3, "too_close_to_tell": 96}, "mean_difference": 0.329, "mean_absolute_difference_as_percent_of_the_mean_size": 8.2, "mean_absolute_difference_in_changes_between_members_as_percent_of_their_mean_size": 54.0}, "RPBE against r²SCAN": {"on_each_member's_sign": {"agree": 21, "disagree": 0}, "on_each_pair's_order": {"agree": 106, "disagree": 0, "too_close_to_tell": 104}, "mean_difference": -0.863, "mean_absolute_difference_as_percent_of_the_mean_size": 21.5, "mean_absolute_difference_in_changes_between_members_as_percent_of_their_mean_size": 19.6}}}, {"quantity": "the excess volume, in Å³/Å²", "methods_and_checks": ["DFT at 0 K in the DFT code, on the lowest form that a search with potentials found, but for any that was set aside. r²SCAN relaxed it, and PBEsol and RPBE are single points, scaled to their own bulk volumes. The parted faces keep the boundary's repeat, with no larger reconstruction, and may keep part of the boundary. This sort missed its lab check, of clean boundaries in metals. The median of three of our higher-energy boundaries stood for a polycrystal. The energies were measured hot, and ours are at 0 K. Works of separation are unchecked."], "members": [{"member": "12.7°, Σ41 (910)[001] symmetric tilt boundary", "r²SCAN": 0.24}, {"member": "14.2°, Σ65 (810)[001] symmetric tilt boundary", "r²SCAN": 0.27}, {"member": "16.3°, Σ25 (710)[001] symmetric tilt boundary", "r²SCAN": 0.28}, {"member": "18.9°, Σ37 (610)[001] symmetric tilt boundary", "r²SCAN": 0.3}, {"member": "22.6°, Σ13 (510)[001] symmetric tilt boundary", "r²SCAN": 0.33}, {"member": "25.1°, Σ85 (920)[001] symmetric tilt boundary", "r²SCAN": 0.34}, {"member": "28.1°, Σ17 (410)[001] symmetric tilt boundary", "r²SCAN": 0.33}, {"member": "31.9°, Σ53 (720)[001] symmetric tilt boundary", "r²SCAN": 0.36}, {"member": "36.9°, Σ5 (310)[001] symmetric tilt boundary", "r²SCAN": 0.35}, {"member": "41.1°, Σ73 (830)[001] symmetric tilt boundary", "r²SCAN": 0.37}, {"member": "43.6°, Σ29 (520)[001] symmetric tilt boundary", "r²SCAN": 0.36}, {"member": "46.4°, Σ29 (730)[001] symmetric tilt boundary", "r²SCAN": 0.36}, {"member": "53.1°, Σ5 (210)[001] symmetric tilt boundary", "r²SCAN": 0.38}, {"member": "59.5°, Σ65 (740)[001] symmetric tilt boundary", "r²SCAN": 0.35}, {"member": "61.9°, Σ17 (530)[001] symmetric tilt boundary", "r²SCAN": 0.34}, {"member": "64.0°, Σ89 (850)[001] symmetric tilt boundary", "r²SCAN": 0.34}, {"member": "67.4°, Σ13 (320)[001] symmetric tilt boundary", "r²SCAN": 0.32}, {"member": "71.1°, Σ37 (750)[001] symmetric tilt boundary", "r²SCAN": 0.3}, {"member": "73.7°, Σ25 (430)[001] symmetric tilt boundary", "r²SCAN": 0.26}, {"member": "79.6°, Σ61 (650)[001] symmetric tilt boundary", "note": "Few or none of the search's random starts led straight to this form, so a lower one may well exist. The grains are distorted even in their middles (an atom's neighbours lie up to 0.19 Å from their places), so the two boundaries interact. ", "r²SCAN": 0.2}, {"member": "81.2°, Σ85 (760)[001] symmetric tilt boundary", "note": "Few or none of the search's random starts led straight to this form, so a lower one may well exist. The grains are distorted even in their middles (an atom's neighbours lie up to 0.15 Å from their places), so the two boundaries interact. ", "r²SCAN": 0.15}]}]}